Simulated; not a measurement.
{"formula": "YAgAl", "space_group": "Pnma", "property": "optical response and colour of a metal", "method": {"name": "r²SCAN", "program": "dft", "known_error": "In our tests on 21 metals, its reflectance near 633 nm missed the measured one by 4 percentage points in the median, but by 19 to 28 in copper, TiN and AuAl₂, and in an earlier test by 38 in VN."}, "notes": ["The spectrum is that of independent particles, without local fields or spin–orbit coupling. The free electrons' damping isn't calculated, but taken as 0.1 eV. The transitions between bands are smeared by 0.1 eV, and their lifetimes, which would smooth peaks and dips, are left out.", "A reflectance is a flat surface's at normal incidence, and the colour is that of its mirror reflection in daylight. They and ε are means over polarisations. The film is free-standing and has that mean ε, and the sunlight is AM1.5G. The sphere is far smaller than the wavelength, and a value for a range is a mean over photon energy.", "r²SCAN puts the filled d bands of Ag too high, so any transitions from them begin too low, in a true metal by some tenths of an eV.", "The lowest plasmon is taken as the first energy at which ε₁ rises through zero with an ε₂ under 2, or under 5 if that zero is sharp. The strongest peak of energy loss can lie far higher. Over 8 eV ε₁ often grazes zero, so the plasmon can be many eV wide, and another zero could have counted. Its energy hasn't been tested against measurement."], "caution": "The crystal's structure or ground state is in some doubt; see the notes after the results.", "values": {"unscreened_plasma_energy_of_free_electrons_eV": 3.57, "least_unscreened_plasma_energy_over_polarisations_eV": 3.15, "polarisation_of_plasmon_and_onset": "along b", "lowest_plasmon_eV": 12.74, "interband_onset_eV": null, "reflectance_percent": {"450 nm": 44, "550 nm": 49, "633 nm": 54, "650 nm": 55}, "permittivity_at_633_nm": {"ε1": -4.9, "ε2": 11}, "interband_ε2": {"0.5 eV": 44, "0.75 eV": 46, "1 eV": 37, "1.25 eV": 29, "1.5 eV": 20, "2 eV": 11, "3 eV": 8.1, "5 eV": 7.2}, "plasmonic_quality_−ε1/ε2_at_633_nm": 0.43, "colour_CIELAB": {"L*": 76, "a*": 1, "b*": 6, "C*": 6}, "sunlight_absorbed_by_an_opaque_piece_percent": 42, "daylight_through_a_10_nm_film_percent": 37, "width_of_hyperbolic_range_eV": 0.0, "absorption_of_a_small_sphere_in_water_um2_per_um3": {"400 to 700 nm": 24, "700 to 1350 nm": 6.3}, "mean_interband_ε2_from_800_to_2500_nm": 35}, "structure": {"cell": {"a": 7.22, "b": 4.561, "c": 7.816}, "sites": [["Y", "4c", 0.0051, 0.25, 0.2094], ["Ag", "4c", 0.2955, 0.25, 0.9143], ["Al", "4c", 0.1939, 0.25, 0.5844]], "relaxed_in": "r²SCAN", "starting_structure": "a calculated one from the Alexandria database"}, "ground_state": {"method": "r²SCAN", "program": "dft", "energy_above_hull_meV_per_atom": 19, "magnetic_order": "none"}, "notes_on_the_results": {"notes": ["The free electrons' plasma energy is 3.57 eV (3.3 along a, 4.1 along b and 3.2 along c). The plasmon is given for light polarised along b, where the crystal conducts best. That polarisation's ε₁ first rises through zero at 1.92 eV, but with an ε₂ of 7.5 that is too damped to count as a plasmon. The lowest zero that is sharp, or has little loss, is the plasmon at 12.74 eV.", "For light polarised along b, the ε₂ of the transitions between bands is already over 1 at 0.3 eV, the lowest energy that is looked at, so no onset is given. A clear window, in which it stays under 1 just above the plasmon, is looked for only where the plasmon lies under 5 eV.", "At 633 nm, by axis, ε is −9.1 + 10i along a, 0.74 + 7.6i along b and −6.4 + 16i along c. Depending on the polarisation, it reflects 66% along a, 36% along b and 59% along c, a contrast of 30 points.", "The absorption of a small sphere of it in water has no strong, clear peak between 0.5 and 5 eV, but rises to 63 μm² per μm³ by 5 eV. The sphere's plasmon needs ε₁ near −3.5 and a small ε₂.", "From 1.93 eV to 3.52 eV, ε₁ is negative for one polarisation and positive for another, and that is the widest of several such stretches. But to count as hyperbolic it has to be larger in size than ε₂ in both, and no such range is 0.05 eV wide. Within that stretch it comes nearest at 2.16 eV, where ε is −5.0 + 8.7i along a, 3.6 + 9.9i along b and −5.0 + 14i along c.", "The remaining notes are on the crystal's structure and ground state.", "The crystal lies 19 meV per atom above another structure of this formula, one built by analogy with a form of CeAgGa, in space group Imm2."]}, "run_times": {"this_property": ["r²SCAN single point with independent-particle optics (12 atoms, 224 k-points, 112-point k-mesh for the optics, 162 bands, k·p interpolation between the k-points): 3.7 min on 4 vCPUs (Intel Xeon)."]}}